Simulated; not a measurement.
{"formula": "AgCd2AlSe4", "space_group": "I-42m", "property": "effective masses", "method": {"name": "r²SCAN+rVV10 without spin–orbit coupling or phonons, as the bare bands' conductivity masses, averaged over each edge's carriers at 300 K", "program": "The DFT code and BoltzTraP2 26.3.1", "known_error": "In our tests against HSE06 with spin–orbit coupling, r²SCAN's mean masses were 8% off for the electrons of 12 semiconductors and 13% off for the holes of nine, which were mostly too light."}, "notes": ["A carrier's mass is the harmonic mean over directions.", "The distance to the next band is the least at one k-point, among the states within 0.1 eV of the edge.", "The remaining notes are on the crystal's structure and ground state.", "r²SCAN+rVV10 puts Cu's and Ag's filled d levels too high, so such a compound's gap is typically 0.6 to 1.1 eV too narrow, and can close."], "structure": {"cell": {"a": 6.05, "c": 11.49}, "sites": [["Ag", "2a", 0, 0, 0], ["Cd", "4d", 0, 0.5, 0.25], ["Al", "2b", 0, 0, 0.5], ["Se", "8i", 0.2317, 0.2317, 0.3837]], "relaxed_in": "r²SCAN+rVV10", "starting_structure": "a calculated one, made by putting other elements into a structure from the Materials Project or the Crystallography Open Database and relaxing it with the learned potential PET-OMat"}, "values": {"electron_mass_mₑ": 0.14, "electron_masses_by_direction_mₑ": {"in the ab plane": 0.14, "along c": 0.14}, "electron_density_of_states_mass_mₑ": 0.13, "effective_density_of_conduction_states_at_300_K_per_cm3": 1.2e+18, "conduction_bottom_at": "Γ", "distance_to_the_next_conduction_band_eV": 1.77, "hole_mass_mₑ": 1.3, "hole_masses_by_direction_mₑ": {"in the ab plane": 1.4, "along c": 1.2}, "hole_density_of_states_mass_mₑ": 2.6, "effective_density_of_valence_states_at_300_K_per_cm3": 1e+20, "valence_top_at": "Γ", "distance_to_the_next_valence_band_eV": 0.11}, "ground_state": {"method": "r²SCAN+rVV10", "program": "dft", "energy_above_hull_meV_per_atom": 0, "magnetic_order": "none"}, "run_times": {"this_property": ["r²SCAN+rVV10 single point with band energies (8 atoms, 75 k-points, bands at 30 k-points): 20 s on 4 vCPUs (AMD EPYC).", "r²SCAN+rVV10 single point with band energies, 5 runs (8 atoms, 75 k-points): from 16 s (bands at 258 k-points) to 26 s (bands at 320 k-points) on 16 vCPUs, summing to 1.8 min.", "BoltzTraP2, band interpolation and Boltzmann transport (8 atoms, 4 bands, 555 irreducible k-points): 16 s on 4 vCPUs (AMD EPYC).", "Together these used 31 vCPU-minutes."]}}